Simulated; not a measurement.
{"formula": "CuRhF6", "space_group": "R-3", "property": "core-level shift in X-ray photoemission", "of": {"line": "F 1s", "reference": "LiF, in space group 225"}, "method": {"name": "r²SCAN without spin–orbit coupling, with a core electron taken out of one atom in a supercell of 64 atoms, and the valence electrons relaxed (ΔSCF). Our own script subtracts the reference crystal's result", "program": "VASP 6.6.1, with our DFT code and pydefect 0.10.1 for a charged supercell's images", "known_error": "We have set no line of F against a measurement. Counted from the valence band's top, O's line in four ionic oxides came out 1.1 to 1.4 eV too high in our tests, and any such error in the reference's line makes this shift too low, unless this crystal shares it."}, "notes": ["The spins were started in the crystal's ferromagnetic order. The reference, LiF, is calculated with no moments allowed, so any shift includes what the moments themselves do.", "The hole leaves the supercell charged. The screening part includes a correction of +0.09 eV for its periodic images, with the electrons' permittivity of 21.9 to 31.2 that our DFT code gives in PBEsol+U.", "Counted from the valence band's top, as the known error's measurements of such crystals are too, a shift tells as much of that top as of the atom's charge. Counted from the Fermi level, as most spectra are, the line would lie higher by up to that top's real distance from the conduction band. The top is r²SCAN's, whose error differs between kinds of state, so a small shift between two crystals with unlike tops may be the functional's.", "The reference is counted from its valence band's top, so the shift is higher than it would be from its Fermi level, by up to its gap. The reference's hole is corrected for its periodic images, and that is subtracted with it.", "A positive shift is a higher binding energy than the reference's. The initial-state part is from the level's depth in the ground state, and the screening part is positive where the hole is screened less well than in the reference. Satellites, vibrations and surfaces are left out.", "The level's depth is from the crystal's own cell, and the screening part from two runs of the supercell with the same settings, with the hole and without. There the hole's atom is a species of its own, and the others may have softer PAW files.", "The reference was calculated at its measured structure.", "The remaining notes are on the crystal's structure and ground state.", "r²SCAN can choose the wrong magnetic order, or give one to a crystal that really has none."], "caution": "Some of these results are doubtful; see the notes after them.", "structure": {"cell": {"a": 4.855, "c": 13.453}, "sites": [["Cu", "3a", 0, 0, 0], ["Rh", "3b", 0, 0, 0.5], ["F", "18f", -0.001, 0.3478, 0.25]], "relaxed_in": "r²SCAN", "starting_structure": "a calculated one from the Open Quantum Materials Database"}, "values": {"binding_energy_shift_eV": 0.55, "initial_state_part_eV": 3.45, "screening_part_eV": -2.9, "counted_from": "the valence band's top", "reference_counted_from": "the valence band's top"}, "ground_state": {"method": "r²SCAN", "program": "our DFT code", "energy_above_hull_meV_per_atom": 0, "magnetic_order": "ferromagnetic"}, "notes_on_the_results": {"notes": ["Only the shift is given, since we have no measured line of the reference to set a scale.", "In r²SCAN, whose gaps are usually too narrow, the hole pulls an empty level down to the valence band, and 0.1 electrons fall into it. That makes the energy less sure than usual. If a real hole does so too, its line has satellites, and this is the energy of its best screened part.", "The remaining notes are on the crystal's structure and ground state.", "Without a U, the gap in r²SCAN of a compound with moments on an open d shell can be several times too narrow.", "The ground state leaves out spin–orbit coupling, which is strong on Rh, and can change or remove the moments, and with them the order and any gap."]}, "run_times": {"this_property": ["Our DFT code, PBEsol+U DFPT permittivity and Born charges with their ground state (8 atoms, 432 k-points, 1,944-point non-uniform k-mesh for the field's response in a reduced basis, spin-polarised): 13 min on 32 vCPUs (Intel Xeon).", "pydefect, image-charge correction, 2 runs: 2 to 3 s each on 4 vCPUs (AMD EPYC).", "Our DFT code, r²SCAN DFPT permittivity and Born charges with their ground state (2 atoms, 8×8×8 k-mesh, further k-points of its own for the field's response): 19 s on 4 vCPUs (Intel Xeon).", "Its runs, timed or not, include those on its reference."]}}